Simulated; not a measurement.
{"formula": "RhSnS", "space_group": "P2_1/c", "property": "electronic permittivity and Born charges", "method": {"name": "HSE06 perturbation theory, with the ions held, on the structure from r²SCAN", "program": "dft", "known_error": "In our tests of HSE06 on 19 crystals without moments, the electronic permittivity was typically 2% from the measured one, and at worst 35% too low."}, "notes": ["The structure's stability wasn't tested in HSE06.", "The values leave out spin–orbit coupling."], "caution": "Some of these results are doubtful; see the notes after them.", "values": {"electronic_permittivity": null, "refractive_index": null, "principal_refractive_indices": null, "birefringence": null, "reflectance_below_the_gap": null, "electronic_polarisability_Å3_per_formula_unit": null, "electronic_permittivity_tensor": null, "born_charges_e": null}, "structure": {"cell": {"a": 6.234, "b": 6.208, "c": 6.264, "beta": 111.93}, "sites": [["Rh", "4e", 0.2024, 0.0128, 0.1945], ["Sn", "4e", 0.3516, 0.6319, 0.1272], ["S", "4e", 0.1499, 0.1313, 0.8186]], "relaxed_in": "r²SCAN", "starting_structure": "a calculated one from the Alexandria database"}, "ground_state": {"method": "r²SCAN", "program": "dft", "energy_above_hull_meV_per_atom": 0, "magnetic_order": "none"}, "notes_on_the_results": {"notes": ["The numbers that follow are only as calculated, and are too unsure to count as results. The response to a field didn't converge with the k-points of our usual mesh, and no finer one was run. The DFT code puts the error of ε∞ at 2.3.", "Electronic permittivity ε∞, with the ions held: 18.59 along b, and from 18.47 to 22.36 in the plane of a and c, with a mean of 19.81. Well below the gap and above the vibrations, the mean gives a refractive index of 4.450, and the birefringence is 0.431.", "Born charges in e, as means over directions: Rh −4.90 (principal values −7.06, −4.50 and −3.13), Sn +3.94 (principal values +3.33, +3.79 and +4.71), S +0.95 (principal values +0.14, +0.25 and +2.48).", "Where the gap without exact exchange is narrow or closed, as it is here, HSE06's electronic permittivity can be far off.", "The remaining notes are on the crystal's structure and ground state.", "In r²SCAN, a gap as narrow as this crystal's is often half the real one, or less."]}, "run_times": {"this_property": ["HSE06 single point (12 atoms, 40 k-points): 28 s on 16 vCPUs (Intel Xeon).", "HSE06 DFPT permittivity and Born charges with their ground state (12 atoms, 40 k-points, 192-point k-mesh for the field's response in a reduced basis, 2×2×2 k-mesh for the exact exchange in that response): 79 min on 32 vCPUs (Intel Xeon).", "Together these used 42 vCPU-hours."]}}